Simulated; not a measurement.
{"formula": "TaIrSn", "space_group": "F-43m", "property": "spin–orbit splittings at the band edges", "method": {"name": "r²SCAN with spin–orbit coupling", "program": "dft", "known_error": "In our tests on 11 semiconductors with no atom heavier than tellurium, r²SCAN's split-off energies were typically 5% under the measured ones (in Carrier and Wei, arXiv:cond-mat/0403409), while its gaps are usually too narrow, and its spin splittings have had only one test against measurement (Sakano et al., arXiv:1205.3005)."}, "notes": ["The bands, and so the gap, were made self-consistent with spin–orbit coupling, with no atom moved.", "Coordinates of k are in the reciprocal axes of the conventional cell.", "The remaining notes are on the crystal's structure and ground state.", "In an intermetallic compound, boride, carbide or silicide of a transition metal, the gap in r²SCAN can be too wide as well as too narrow."], "values": {"r²SCAN_gap_without_the_coupling_eV": 1.17, "r²SCAN_gap_with_the_coupling_eV": 1.1, "valence_top_at": "near k = (0.44, 0.44, 0.44)", "conduction_bottom_at": "X", "valence_spin_splitting_meV": 77, "valence_spin_splitting_coefficient_α_eV_Å": 0.4, "conduction_spin_splitting_meV": 0, "conduction_spin_splitting_coefficient_α_eV_Å": "under 0.05"}, "measured": ["Measured: optical gap 2.4 eV (diffuse reflectance)."], "structure": {"cell": {"a": 6.194}, "sites": [["Ta", "4a", 0, 0, 0], ["Ir", "4c", 0.25, 0.25, 0.25], ["Sn", "4b", 0.5, 0.5, 0.5]], "relaxed_in": "r²SCAN", "starting_structure": "a calculated one from the Alexandria database"}, "ground_state": {"method": "r²SCAN", "program": "dft", "energy_above_hull_meV_per_atom": 0, "magnetic_order": "none"}, "notes_on_the_results": {"notes": ["Without the coupling, neither edge is a threefold level that lies clear of the other bands, so no split-off energy is given.", "Spins at the valence edge: the band's two branches lie 77 meV apart. The edge lies 0.098 Å⁻¹ from L, where time reversal makes them meet, and 15 meV higher than the band there. Near L they part by 2αk, with a linear coefficient α of 0.40 eV Å along [1 1 1] and next to nothing across it. The two branches carry next to no spin.", "Spins at the conduction edge: the band's two branches lie within 1 meV of each other. Near X they have no splitting that is linear in k, or one with a coefficient under 0.05 eV Å."]}, "run_times": {"this_property": ["r²SCAN+SOC single point with band energies (3 atoms, 6×6×6 k-mesh, with a search for the band edges over many further k-points): 9 s on 4 vCPUs (AMD EPYC)."]}}